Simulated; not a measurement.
{"formula": "YSbSe3", "space_group": "P2_1/m", "property": "point defect", "of": {"defect": "interstitial Sb"}, "method": {"name": "r²SCAN+rVV10 supercell at one k-point, searched from several starting structures in PBEsol, corrected for its size, and set against HSE06's band edges", "program": "VASP 6.6.1, with our DFT code for the band edges and the permittivity, and pydefect 0.10.1 for the correction"}, "notes": ["Charges from +3 to −1 were calculated, in a supercell of 50 atoms whose images lie 10.9 Å apart. There, at one mean-value k-point, away from Γ, VASP relaxed 20 defect structures with PBEsol, and then, with r²SCAN+rVV10, the best at each charge that the defect held. A relaxation stops, often at its first step in the second functional, once it is predicted to gain under 4 meV more in the first or 8 meV in the second, and that gain is counted. One that runs out of steps may have up to 50 meV left. The size correction (after Kumagai and Oba) uses a static permittivity of 8 to 28 by axis.", "The remaining notes are on the crystal's structure and ground state.", "Without spin–orbit coupling, a narrow gap in r²SCAN+rVV10 of a compound of Sb, Te, Hg or Tl can be too wide as well as too narrow."], "caution": "Some of these results are doubtful; see the notes after them.", "structure": {"cell": {"a": 7.237, "b": 4.044, "c": 9.69, "beta": 90.37}, "sites": [["Y", "2e", 0.0745, 0.25, 0.1839], ["Sb", "2e", 0.4128, 0.25, 0.7979], ["Se", "2e", 0.1, 0.25, 0.6569], ["Se", "2e", 0.4211, 0.25, 0.3424], ["Se", "2e", 0.7718, 0.25, 0.9921]], "relaxed_in": "r²SCAN+rVV10", "starting_structure": "a calculated one from the Alexandria database"}, "values": {"host_band_gap_eV": 1.33, "stable_charges": [3, 0, -1], "further_charges_may_be_stable": true, "transition_levels": [{"charges": "+3/0", "above_valence_band_eV": 0.67, "below_conduction_band_eV": 0.67}, {"charges": "0/-1", "above_valence_band_eV": 0.89, "below_conduction_band_eV": 0.44}], "formation_energy_with_fermi_level_at_valence_band_top_eV": {"+3": -0.31, "+2": 0.85, "+1": 1.04, "0": 1.69, "-1": 2.58}, "formation_energy_with_fermi_level_in_mid_gap_eV": 1.69, "growth_for_these_energies": {"favours_the_defect": "most", "chemical_potentials_from_elements_at_0_K_eV": {"Sb": 0.0}, "in_equilibrium_with": ["the phases into which the crystal would decompose, in its place", "elemental Sb"]}, "opposite_growth": {"chemical_potentials_from_elements_at_0_K_eV": {"Sb": -0.37}, "in_equilibrium_with": ["the phases into which the crystal would decompose, in its place", "solid Sb₂Se₃ from the Materials Project", "solid Y₂Se₃ from the Materials Project", "solid Y₈Se₁₅ (structure by analogy)"], "adds_to_formation_energy_eV": 0.37}, "unpaired_electrons": {"+3": 0, "0": 1, "-1": 0}, "capture_of_a_carrier": {"charge_before": 1, "captures": "electron", "zero_phonon_line_eV": 0.68, "relaxation_energy_eV": 0.61, "mean_phonon_energy_meV": null, "huang_rhys_factor": null, "classical_barrier_to_nonradiative_capture_eV": null, "emission_peak_if_radiative_eV": null, "emission_width_at_300_K_eV": null}}, "ground_state": {"method": "r²SCAN+rVV10", "program": "our DFT code", "energy_above_hull_meV_per_atom": 30, "magnetic_order": "none"}, "notes_on_the_results": {"notes": ["Aligned by the mean electrostatic potential, HSE06's valence-band top lies 0.14 eV below r²SCAN+rVV10's, and its conduction-band bottom 0.16 eV above r²SCAN+rVV10's, whose gap is 1.03 eV with the supercell's settings. These values leave out spin–orbit coupling, which narrows the ground state's gap by 0.05 eV. Unless it is said below, a deep level stays put while those edges move, so its depth changes by that edge's shift.", "The level (+3/0) takes more than one electron at once (negative U), and there the charge +2 lies 0.49 eV higher and +1 lies 0.01 eV higher.", "At a charge of +3, it has 6 Se at 2.76 to 2.99 Å, and one Y atom has moved 3.9 Å away from it. At a charge of 0, with one unpaired electron and 39% of the atoms' spin on one Sb, it has 3 Se at 2.60 to 3.10 Å and 1 Sb at 2.86 Å, and one Se atom has moved 1.3 Å away from it. At a charge of −1, it has 2 Se at 2.61 to 3.08 Å, 1 Sb at 2.79 Å and 1 Y at 3.16 Å, and one Se atom has moved 1.4 Å away from it.", "At a charge of +1 it or the atoms near it can rearrange, but the best such structure that was found misses being stable by 0.01 eV where it comes nearest: it has 3 Se at 2.59 to 3.11 Å and 1 Sb at 2.94 Å, and one Se atom has moved 1.2 Å off its site.", "These energies put the crystal 30 meV per atom above its competing phases of other formulas, so it is taken as level with them, which narrows the chemical potentials' range or fixes them.", "At a charge of +1 the defect can capture an electron from the conduction-band bottom, which frees 0.68 eV. The atoms then rearrange, by 37.8 amu^½ Å in mass-weighted distance, and give 0.61 eV to phonons, so the emission peaks at 0.07 eV. Of that relaxation, 0.07 eV is the correction for the cell's size, mostly for the ions' polarisation beyond it. The motion and its forces are only those within the cell. An atom moves by 1.5 Å or more, so that distance is too long if a like site lies nearer. By the forces that set off that motion, the phonons' mean energy is 10 meV, and so the Huang–Rhys factor is 60. That makes the band 0.19 eV wide at half its height in the cold, and 0.42 eV at 300 K. The two states' parabolas cross 0.00 eV up, which is the classical barrier to capture without light. Any error in HSE06's gap passes into these energies. This capture is at the level (+1/0), 0.65 eV above the valence-band top and 0.68 eV below the conduction-band bottom. That isn't among the levels above, since the state at a charge of +1 misses being stable by 0.01 eV where it comes nearest. In that state, it has 3 Se at 2.59 to 3.11 Å and 1 Sb at 2.94 Å, and one Se atom has moved 1.2 Å off its site. One pair of parabolas doesn't describe so long a move, so the phonons' energy, the Huang–Rhys factor and the barrier can't be trusted. By these energies so much of what the capture frees goes to phonons that it would hardly give light, so its peak and width are only for information. In our tests in GaN, this method's emission peaks were 0.15 to 0.9 eV too low.", "The search stops at a charge of +3, though the defect has more electrons to lose. So a level may be missing, and the formation energy too high where the Fermi level is low.", "With the Fermi level less than 0.10 eV above the valence-band top its energy is below zero, so it would form until it had pushed the Fermi level back.", "Each charge's spin was chosen at a k-point that splits degenerate levels, and in PBEsol unless another came close there, so a higher one may be the true one. Only its likeliest places were calculated, so a lower one may have been missed. At a charge of +3 it has pushed one Y so far that it may have taken that atom's site, and left that atom as the interstitial. The two may then cost less apart. Only the nearest neighbours are listed, so longer bonds may be left out."], "on_the_method": {"known_error": "This sort of defect wasn't checked systematically, but donors' levels deeper than 0.1 eV were 0.4 eV from measured ones on average, and anion vacancies' 0.6 eV; formation energies were 0.5 eV off for Schottky and Frenkel pairs, nearly all in halides, and a like calculation of neutral oxygen vacancies was 0.8 eV off."}}, "run_times": {"this_property": ["Our DFT code, r²SCAN single point, 2 runs (10 atoms): 13 s (36 k-points) and 20 s (140 k-points) on 4 vCPUs (AMD EPYC).", "Our DFT code, r²SCAN single point with band energies (10 atoms, 36 k-points, bands at 86 k-points): 12 s on 16 vCPUs (AMD EPYC).", "Our DFT code, r²SCAN single point with band energies, 2 runs (10 atoms, 36 k-points): 12 s (bands at 22 k-points) and 22 s (bands at 29 k-points) on 4 vCPUs (AMD EPYC).", "Our DFT code, HSE06 single point with band energies (10 atoms, 72 k-points, bands at 3 k-points): 4.0 min on 16 vCPUs (Intel Xeon).", "Our DFT code, r²SCAN single point with band energies (10 atoms, 72 k-points, bands at 4 k-points): 11 s on 4 vCPUs (Intel Xeon 6975P-C).", "Our DFT code, r²SCAN DFPT Γ-point phonons, permittivity and Born charges with their ground state (10 atoms, 96 k-points, further k-points of its own for the field's response): 68 s on 16 vCPUs (AMD EPYC).", "pydefect, finite-size charge corrections, 23 runs: 2 to 5 s each on 4 vCPUs, summing to 65 s.", "Its runs, timed or not, include those on the perfect crystal, and any on an element, but not those behind its hull of competing phases."]}}